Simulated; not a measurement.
{"material": "amorphous Ti₆₅Hf₂₅Y₁₀ oxide", "family": "amorphous high-κ oxides", "design": {"base": "Ti", "second": "Hf", "second_percent": 25, "third": "Y", "third_percent": 10, "fourth": null, "fourth_percent": 0, "nitrogen": 0}, "nominal_atomic_percent": {"Hf": 8.47, "O": 66.1, "Ti": 22.03, "Y": 3.39}, "method": "One cell of this glass, which learned potentials quenched from the melt and DFT then relaxed. One cell's values scatter about the glass's. Springs kept the hot anions from pairing. So fast a quench leaves more disorder than a real glass has, and the composition may really crystallise or unmix. VASP then calculated the cells in r²SCAN+rVV10 at one k-point, without spin. A learned potential proposes how the ions follow a strain or a field, and directions in which it slides are pinned. That can leave one cell's modulus a fifth too high. The moduli are Voigt's averages, an upper bound. Neighbours are counted within 1.32 times the cation's usual distance to its three nearest anions, and their means are over the cations. The mean bond length averages each kind of bond's median. The formation energy is from the elements' crystals and molecules, with no correction. The electrons' responses are plain r²SCAN's. The spectrum is of independent electrons on a finer mesh, with the empty bands raised by HSE06's shift. Tauc's line is fitted where α is 30,000 to 200,000 per cm, and no gap is given where it ends well below the cells' lowest transitions. The index is at 633 nm, from ε∞ in a finite field, with that spectrum's dispersion.", "check_against_measurements": {"summary": "Against measurements on dense films and bulk glasses of oxides and oxynitrides, this method's mean error, and its root-mean-square error in a change, were: density 1% low and 5% (45 cases); Young's modulus 18% low and 21% (29 cases); index 1% high and 3% (34 cases); dielectric constant κ 3% low and 37% (76 cases); Tauc gap 13% low and 23% (31 cases, and 1 with no value). Over amorphous materials of all sorts, they were 1% high and 2% for 50 bond lengths, and 1% high and 13% for 53 coordination numbers. No formation energy or thermal conductivity was compared.", "properties": {"density": {"bar": "met", "least_change_taken_as_resolved": "12%"}, "Young's modulus": {"bar": "missed, with an error in a change of 21% (23% among films), against a bar of 11% and 64% for predicting no change", "least_change_taken_as_resolved": "26%"}, "refractive index": {"bar": "missed, with an error in a change of 4.1% among films, against a bar of 3.5% and 19% for predicting no change", "least_change_taken_as_resolved": "7%"}, "dielectric constant κ": {"bar": "missed, with an error in a change of 37% (45% among films), against a bar of 15% and 90% for predicting no change", "least_change_taken_as_resolved": "57%"}, "Tauc gap": {"bar": "missed, with an error in a change of 23%, against a bar of 9% and 39% for predicting no change", "least_change_taken_as_resolved": "26%"}, "mean bond length": {"bar": "missed, with an error in a change of 2.7% among films, against a bar of 2% and 22% for predicting no change", "least_change_taken_as_resolved": "4%"}, "mean coordination number": {"bar": "missed, with an error in a change of 13% (15% among films), against a bar of 10% and 69% for predicting no change", "least_change_taken_as_resolved": "17%"}}}, "atoms_in_the_cell": {"Hf": 8, "O": 66, "Ti": 22, "Y": 4}, "density_g_per_cm3": 5.418, "youngs_modulus_gpa": 132.568, "mean_coordination": 5.824, "mean_bond_length_angstrom": 2.012, "formation_energy_ev_per_atom": -3.483, "static_dielectric_constant": 25.605, "refractive_index": 2.262, "tauc_gap_ev": 4.318, "bulk_modulus_gpa": 105.605, "shear_modulus_gpa": 51.352, "electronic_dielectric_constant": 4.868, "hse06_gap_between_levels_at_gamma_ev": 4.328, "failures": [], "structure_from_the_learned_potential": {"cubic_cell_side_angstrom": 10.623, "positions_angstrom": {"Hf": [[9.636, 3.497, 4.312], [5.24, 10.066, 10.161], [5.187, 6.375, 0.29], [4.411, 3.013, 0.494], [9.95, 2.214, 9.773], [1.183, 9.787, 4.82], [10.304, 7.782, 7.08], [10.505, 7.226, 3.716]], "O": [[9.018, 1.302, 8.012], [9.037, 1.633, 5.257], [4.116, 6.354, 7.583], [5.086, 8.628, 6.607], [7.508, 8.088, 7.546], [5.031, 4.001, 6.494], [9.116, 8.639, 0.878], [6.814, 7.065, 1.242], [8.586, 7.241, 2.969], [0.673, 2.217, 8.148], [0.31, 3.718, 0.075], [9.393, 6.041, 7.584], [4.104, 9.466, 2.788], [3.037, 9.546, 5.623], [0.342, 2.611, 3.046], [8.455, 3.541, 9.346], [1.047, 8.845, 0.809], [5.471, 3.823, 4.031], [0.913, 7.727, 5.497], [8.177, 10.405, 2.762], [4.679, 0.994, 0.782], [6.873, 0.757, 10.02], [3.455, 2.516, 2.315], [9.053, 7.617, 5.403], [0.555, 0.535, 10.316], [2.779, 3.993, 7.705], [8.965, 1.377, 0.758], [2.375, 4.825, 1.986], [2.834, 3.443, 4.643], [5.199, 0.006, 8.242], [0.105, 5.278, 4.267], [2.826, 8.541, 8.397], [7.885, 4.616, 4.317], [7.522, 4.11, 7.05], [6.386, 8.365, 3.902], [10.529, 6.364, 1.663], [3.806, 1.118, 4.37], [5.322, 8.051, 9.58], [1.217, 1.169, 5.241], [9.022, 6.329, 10.142], [3.214, 9.739, 0.076], [1.411, 6.488, 10.189], [5.061, 4.742, 1.639], [8.149, 4.608, 1.696], [3.758, 1.58, 6.916], [10.571, 10.015, 6.496], [10.345, 9.275, 3.576], [3.77, 5.289, 9.872], [6.038, 0.915, 3.092], [0.11, 8.626, 8.973], [1.955, 7.996, 3.274], [2.331, 0.242, 8.306], [8.04, 2.382, 3.175], [0.042, 3.336, 5.998], [3.782, 7.299, 1.265], [3.52, 5.9, 4.363], [2.811, 2.465, 10.018], [6.34, 5.759, 8.92], [7.589, 10.037, 5.521], [6.286, 1.739, 5.712], [6.415, 2.702, 1.166], [1.298, 6.423, 7.539], [1.794, 0.237, 2.847], [6.294, 6.508, 5.885], [5.292, 3.151, 9.173], [6.447, 9.653, 1.132]], "Ti": [[2.603, 6.758, 8.678], [10.285, 1.341, 6.645], [5.825, 7.449, 7.862], [6.591, 4.744, 5.623], [1.629, 9.832, 9.701], [7.482, 0.861, 4.481], [3.72, 10.006, 7.279], [8.196, 5.164, 8.573], [1.082, 5.138, 0.799], [4.327, 0.675, 2.653], [2.48, 2.213, 8.32], [6.891, 3.694, 2.685], [8.494, 6.275, 1.346], [2.746, 8.669, 1.768], [10.34, 7.715, 10.548], [1.892, 1.938, 3.663], [4.522, 2.37, 5.483], [7.222, 0.965, 1.235], [7.394, 8.228, 5.645], [7.419, 8.705, 2.4], [4.51, 4.555, 8.211], [3.721, 4.522, 3.252]], "Y": [[10.32, 10.517, 1.76], [6.873, 1.932, 8.075], [1.62, 4.927, 5.885], [4.243, 7.979, 4.582]]}}, "structure_relaxed_by_dft": {"cubic_cell_side_angstrom": 10.606, "positions_angstrom": {"Hf": [[9.574, 3.488, 4.27], [5.242, 10.054, 10.144], [5.227, 6.35, 0.262], [4.418, 3.074, 0.484], [9.93, 2.235, 9.769], [1.17, 9.799, 4.803], [10.249, 7.822, 7.039], [10.522, 7.223, 3.688]], "O": [[9.01, 1.316, 8.016], [9.009, 1.618, 5.227], [4.125, 6.314, 7.787], [5.032, 8.567, 6.603], [7.513, 8.128, 7.54], [4.984, 3.989, 6.512], [9.078, 8.671, 0.839], [6.84, 6.99, 1.243], [8.614, 7.23, 2.928], [0.662, 2.255, 8.141], [0.352, 3.719, 0.097], [9.361, 6.063, 7.551], [4.097, 9.446, 2.739], [3.042, 9.577, 5.574], [0.301, 2.576, 3.028], [8.469, 3.576, 9.372], [1.043, 8.833, 0.79], [5.45, 3.776, 4.084], [0.896, 7.776, 5.461], [8.162, 10.388, 2.754], [4.729, 1.002, 0.783], [6.877, 0.727, 9.997], [3.464, 2.542, 2.289], [9.024, 7.621, 5.358], [0.548, 0.551, 10.292], [2.749, 4.009, 7.761], [8.934, 1.4, 0.762], [2.385, 4.855, 2.026], [2.807, 3.445, 4.638], [5.183, 10.598, 8.212], [0.08, 5.265, 4.24], [2.813, 8.566, 8.343], [7.832, 4.625, 4.33], [7.496, 4.066, 7.067], [6.386, 8.281, 3.877], [10.557, 6.399, 1.625], [3.79, 1.142, 4.335], [5.348, 8.045, 9.593], [1.21, 1.201, 5.227], [9.043, 6.307, 10.133], [3.203, 9.758, 0.059], [1.461, 6.454, 10.128], [5.134, 4.774, 1.77], [8.255, 4.548, 1.777], [3.727, 1.573, 6.897], [10.531, 10.021, 6.48], [10.337, 9.275, 3.541], [3.917, 4.968, 10.077], [6.013, 0.88, 3.077], [0.124, 8.609, 8.944], [1.974, 7.982, 3.248], [2.257, 0.238, 8.23], [7.961, 2.378, 3.183], [10.577, 3.339, 5.987], [3.763, 7.278, 1.166], [3.544, 5.902, 4.393], [2.837, 2.367, 10.015], [6.356, 5.751, 8.964], [7.537, 10.01, 5.502], [6.255, 1.722, 5.698], [6.411, 2.731, 1.162], [1.271, 6.452, 7.438], [1.805, 0.251, 2.832], [6.299, 6.477, 5.98], [5.311, 3.04, 9.126], [6.433, 9.611, 1.132]], "Ti": [[2.529, 6.81, 8.6], [10.256, 1.369, 6.635], [5.851, 7.462, 7.868], [6.559, 4.714, 5.659], [1.613, 9.837, 9.671], [7.447, 0.861, 4.454], [3.696, 10.024, 7.236], [8.186, 5.159, 8.554], [1.129, 5.145, 0.791], [4.296, 0.684, 2.609], [2.467, 2.189, 8.324], [6.84, 3.739, 2.685], [8.523, 6.211, 1.351], [2.749, 8.643, 1.718], [10.3, 7.727, 10.533], [1.881, 1.953, 3.641], [4.506, 2.373, 5.461], [7.188, 0.973, 1.245], [7.364, 8.207, 5.61], [7.437, 8.683, 2.366], [4.491, 4.471, 8.252], [3.738, 4.534, 3.268]], "Y": [[10.314, 10.542, 1.759], [6.846, 1.837, 8.038], [1.559, 4.867, 5.881], [4.213, 7.988, 4.531]]}}, "run_times": ["melt and quench on the learned potential PET-MAD-S 1.6, 6 runs (98 to 103 atoms): 6,197 to 7,615 s each on 4 vCPUs (AMD EPYC).", "r²SCAN+rVV10 relaxation in VASP, 6 runs (98 to 103 atoms): 398 to 3,695 s each on 16 vCPUs (AMD EPYC).", "r²SCAN response to a field in VASP, 4 runs (98 to 103 atoms): 988 to 2,377 s each on 16 vCPUs (AMD EPYC, Intel Xeon).", "r²SCAN+rVV10 force constants in VASP, 4 runs (98 to 103 atoms): 814 to 1,060 s each on 16 vCPUs (AMD EPYC, Intel Xeon).", "r²SCAN+rVV10 elastic constants in VASP, 6 runs (98 to 103 atoms): 903 to 3,567 s each on 16 vCPUs (AMD EPYC, Intel Xeon).", "HSE06 levels in VASP, 4 runs (98 to 103 atoms): 226 to 320 s each on 16 vCPUs (AMD EPYC, Intel Xeon).", "r²SCAN optical spectrum in VASP, 4 runs (98 to 103 atoms): 550 to 1,227 s each on 16 vCPUs (AMD EPYC, Intel Xeon)."]}